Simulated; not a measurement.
{"formula": "UPb", "space_group": "I4_1/amd", "property": "surface energy and work function", "of": {"face": "(1 0 1)", "termination": "U, with Pb at 1.06 Å beneath it as cut"}, "method": {"name": "r²SCAN on a slab", "program": "dft", "known_error": "In our r²SCAN tests on four faces of Fe and Ni, work functions were 0.25 to 1.0 eV too low, and Fe's mean surface energy matched measurement; other magnets' are untested."}, "notes": ["The slab was started in the crystal's magnetic order, and no other was tried at the face.", "Its f electrons can settle in other orbitals than the crystal's, which isn't checked directly. In our tests that moved a metal's surface energy by about 0.1 J/m², and made an oxide's far too high.", "The surface stress is rough: in our test on one face of a metal, it went from 0.8 to 1.9 N/m with the mesh and the thickness.", "The moments are sizes, for each element's outermost atoms, however deep those lie. Each is within a sphere whose radius is about 0.4 of its atom's shortest bond, so a change in that bond at the face changes the value by that alone.", "The cut breaks 21.7 U–Pb (3.26 to 3.59 Å), 10.9 U–U (3.59 Å) and 3.6 Pb–Pb (3.59 Å) bonds per nm², for the two new faces together.", "The slab is bare and stoichiometric. A learned potential (PET-OMat) chose its cut and starting positions, from which r²SCAN relaxed it, with its middle held. A reconstruction may have been missed, and no other thickness was tried.", "The values leave out spin–orbit coupling.", "The remaining notes are on the crystal's structure and ground state.", "A real form can lie above another if it is made at high pressure or temperature. DFT can also misrank two forms, as r²SCAN puts rutile above anatase, and hcp Co above bcc.", "A partly filled 5f shell has several states in r²SCAN, and a calculation can end in one that is up to 0.1 eV per atom above the lowest, with another gap and another ranking of the magnetic orders. In our tests, r²SCAN's volumes for metals with moments on uranium ran from 4% too small to 7% too large.", "DFT can miss strong correlation in the 5f bands of uranium, so the real states at the Fermi level may be quite different.", "r²SCAN can give a metal moments that are too large, or that the real one lacks, and can choose the wrong order."], "caution": "Some of these results are doubtful; see the notes after them.", "structure": {"origin_choice": 2, "cell": {"a": 4.617, "c": 11.023}, "sites": [["U", "4a", 0, 0.75, 0.125], ["Pb", "4b", 0, 0.25, 0.375]], "relaxed_in": "r²SCAN", "starting_structure": "a measured one from the Crystallography Open Database", "slab": {"atoms": 16, "thickness_A": 17.0, "surface_cell": {"a": 4.62, "b": 6.41, "gamma": 111.1}}}, "values": {"surface_energy_J_per_m2": 1.22, "work_function_eV": 3.14, "tensile_surface_stress_averaged_over_directions_N_per_m": 1.1, "outer_atoms_move_out_from_slab_middle_A": {"U": -0.65}, "moment_within_spheres_of_topmost_atoms_μB": {"U": 2.38}, "their_moment_within_spheres_in_the_crystal_μB": {"U": 2.79}}, "ground_state": {"method": "r²SCAN", "program": "dft", "energy_above_hull_meV_per_atom": 87, "magnetic_order": "antiferromagnetic"}, "notes_on_the_results": {"notes": ["Those differ slightly, which adds to the error of any difference between the runs, and can by itself fail a check.", "Relaxing forms new U–U bonds of 2.75 Å in place of severed ones.", "Another cut of this face gives 0.92 J/m².", "The remaining notes are on the crystal's structure and ground state.", "Its volume ends 7% larger than in the measured structure from which it began, which is beyond the usual error.", "The crystal lies 87 meV per atom above another structure of this formula, one built by analogy in space group P4/mmm.", "The ground state's moments on uranium are the spins alone, without the orbital moments that spin–orbit coupling brings. The real moments on uranium, and their order, may be quite different, and in many such metals they vanish.", "Relaxing the crystal in its magnetic order failed or led to another order, so its structure is not its own minimum."]}, "run_times": {"this_property": ["The learned potential PET-OMat, first guess at the structure, which DFT may not use (8 atoms): 9 s on 4 vCPUs (AMD EPYC).", "The learned potential PET-OMat, screening and relaxations of candidate slabs, 3 runs (at most 96 atoms): from 60 s (1 face) to 2.4 min (12 faces) on 16 vCPUs (AMD EPYC), summing to 4.5 min.", "r²SCAN relaxation in a fixed cell, 3 runs (spin-polarised, cell with vacuum): from 4.2 min (16 atoms, 64 k-points, 10 steps) to 37 min (32 atoms, 24 k-points, 20 steps) on 16 vCPUs (AMD EPYC), summing to 52 min.", "r²SCAN single point, 7 runs (spin-polarised): from 46 s (8 atoms, 864 k-points) to 20 min (32 atoms, 54 k-points, cell with vacuum) on 16 vCPUs (AMD EPYC), summing to 41 min.", "r²SCAN relaxation in a fixed cell (16 atoms, 32 k-points, spin-polarised, cell with vacuum, 9 steps): 34 min on 16 vCPUs (AMD EPYC).", "r²SCAN single point (16 atoms, 72 k-points, spin-polarised, cell with vacuum): 13 min on 32 vCPUs (AMD EPYC).", "Together these used 42 vCPU-hours.", "These runs were for 4 cuts of its faces together."]}}